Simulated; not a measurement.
{"material": "P-42₁c Pd₄S(110) on Pnma PtSi(011)", "family": "joints between two conductors", "design": {"substrate": "PtSi", "film": "Pd4S", "fit": 1}, "method": "One abrupt interface between two stoichiometric slabs in vacuum, at 0 K, with the film strained to the substrate. Indices are on the axes of each space group's standard setting. Each crystal was relaxed beforehand in r²SCAN+rVV10 in VASP. The learned potential PET-MAD ranked its faces and endings, and with D3 chose the arrangement, and but for magnetic metals and some other magnets set the film's thinning and inner displacements and each slab's far face, which DFT holds as they are. r²SCAN+rVV10 in our DFT code (PAW, 480 eV, dipole correction) relaxed up to 6 Å on each side of the interface, and the same atoms of each slab alone, for up to three pairs of endings. The values are those of the pair with the highest work of separation less the cost of its two cuts, which is the potential's less what the bare slabs gain in DFT.", "check_against_measurements": {"summary": "The works were compared with published values for 30 pairs. The 6 pairs of solid elements, whose values rest on estimated surface energies, were 0.27 J/m² off (root mean square), but the 24 of a metal on a carbide, nitride or boride, mostly measured as liquid drops and then raised by 28% (the median by which the solid metals' calculated surface energies exceed their liquids' measured surface tensions), were 1.3 J/m² too high on average, and their differences hardly beat predicting none (1.15 against 1.26 J/m²). The work functions of 41 faces, nearly all of elements, were 0.31 eV off, and 0.11 eV too low on average. Works between other compounds, and the distance, are unchecked. About a fifth of the library was added after this comparison: most of its magnets, ordered alloys and semimetals, every crystal of over 24 atoms, and those with Pr, Nd or a noble gas.", "properties": {"work of separation": {"bar": "missed, with an error in a change of 1.18 J/m², against a bar of 0.45 and 1.44 for predicting no change", "least_change_taken_as_resolved": "1.45 J/m²"}, "contact potential": {"bar": "missed, with an error in a change of 0.41 eV, against a bar of 0.30 and 0.82 for predicting no change", "least_change_taken_as_resolved": "0.45 eV"}}}, "warnings": ["Nothing tests how far the two crystals would react in time, or whether this interface could be grown. Other faces, endings or oxygen contents can give very different values."], "substrate": {"formula": "PtSi", "space_group": "Pnma", "lattice_lengths_A": [5.611, 3.606, 5.932], "face": "(011)", "cells_in_the_ending": 1, "outer_planes_before_relaxing": "Si₂, Pt₂ at 0.9 Å, Pt₂ at 1.2 Å, Si₂ at 2.1 Å", "on_the_relaxed_bare_face": "each element's outermost atom lies at a depth of 0.0 Å for Si and 1.0 Å for Pt", "bare_work_function_eV": 5.01}, "film": {"formula": "Pd4S", "space_group": "P-42_1c", "lattice_lengths_A": [5.136, 5.136, 5.599], "face": "(110)", "cells_in_the_ending": 1, "outer_planes_before_relaxing": "Pd₂, Pd₂ at 0.6 Å, Pd₂ at 1.7 Å, S₂ at 2.1 Å", "on_the_relaxed_bare_face": "each element's outermost atom lies at a depth of 0.0 Å for Pd and 1.9 Å for S", "note": "The lattice lengths are the unstrained crystal's, and the bare levels the strained film's.", "bare_work_function_eV": 4.55}, "fit": "1 cell of Pd₄S(110) on 1 of PtSi(011), with [001] along [100], in 38.9 Å² and 72 atoms; the film is strained by +0.2% and −4.4% in the plane and +2.8% along its normal", "values": {"work_of_separation_J_per_m2": 3.66, "shortest_distance_across_A": 2.38, "contact_potential_eV": -0.46}, "standard_errors": {}, "definitions": {"work_of_separation_J_per_m2": "The energy to part the interface into two relaxed slabs, with the film still strained.", "shortest_distance_across_A": "The shortest distance between an atom of the substrate and one of the film.", "contact_potential_eV": "The film's work function less the substrate's, on the bare faces that join."}, "search": ["the learned potential PET-MAD, with D3's dispersion, relaxed 32 placings of 2 pairs of endings, and has a work of separation of 3.78 J/m² for this one", "PtSi ends, before relaxing and in one cell of its face, in Si₂, Pt₂ at 0.9 Å, Pt₂ at 1.2 Å, Si₂ at 2.1 Å", "Pd₄S ends, before relaxing and in one cell of its face, in Pd₂, Pd₂ at 0.6 Å, Pd₂ at 1.7 Å, S₂ at 2.1 Å"], "other_endings": ["in the same DFT with Pd₄S ending in Pd₂, S₂ at 0.4 Å, Pd₂ at 0.9 Å, Pd₂ at 1.9 Å, which ranks 1.31 J/m² behind: contact potential +0.08 eV and work of separation 2.35 J/m², with a bare work function of 5.10 eV for Pd₄S and Pd–Si nearest across (its joined cell's furthest atom, of Pd, moved 0.99 Å)"], "bonding": "shortest distance across 2.38 Å (Pd–Si, the film's atom first); contacts within 1.17 times their covalent radii and 0.7 Å of both atoms' shortest: Pd–Si 20.5 per nm² at 2.38–2.72 Å, Pd–Pt 18.0 per nm² at 2.73–3.18 Å", "structure": {"cell_A": [[5.611, 0.0, 0.0], [0.0, 6.942, 0.0], [0.0, 0.0, 40.32]], "symbols": "Si Si Pt Pt Pt Pt Si Si Si Si Pt Pt Pt Pt Si Si Si Si Pt Pt Pt Pt Si Si Si Si Pt Pt Pt Pt Si Si Pd Pd S S Pd Pd Pd Pd Pd Pd Pd Pd S S Pd Pd Pd Pd Pd Pd Pd Pd S S Pd Pd Pd Pd Pd Pd Pd Pd S S Pd Pd Pd Pd Pd Pd", "substrate_atoms": 32, "positions_from_the_learned_potential_A": [[4.64, 3.05, 7.16], [3.78, 6.52, 7.16], [2.8, 1.65, 7.97], [5.61, 5.12, 7.98], [2.85, 4.51, 8.21], [5.57, 1.03, 8.21], [1.01, 3.09, 8.94], [1.79, 6.56, 8.94], [4.58, 4.79, 10.09], [3.84, 1.32, 10.09], [2.81, 3.37, 10.96], [5.61, 6.84, 10.96], [2.78, 6.26, 11.22], [0.02, 2.78, 11.22], [0.99, 4.84, 12.1], [1.81, 1.37, 12.1], [4.62, 6.56, 13.16], [3.81, 3.09, 13.16], [2.82, 5.17, 14.01], [5.58, 1.67, 14.02], [2.78, 1.1, 14.28], [0.01, 4.57, 14.23], [1.07, 6.59, 15.19], [1.82, 3.17, 15.14], [4.56, 1.27, 16.24], [3.69, 4.89, 16.35], [2.74, 0.05, 17.02], [5.56, 3.35, 16.78], [2.73, 2.92, 17.3], [5.6, 6.18, 17.22], [0.78, 1.38, 18.24], [1.17, 4.33, 18.7], [0.59, 4.95, 33.16], [3.39, 4.21, 33.15], [4.31, 6.28, 32.76], [1.51, 2.87, 32.76], [0.51, 0.83, 32.55], [3.31, 1.38, 32.53], [2.37, 5.95, 31.26], [5.18, 3.2, 31.27], [2.4, 3.24, 30.64], [5.2, 5.91, 30.65], [0.62, 1.4, 29.54], [3.43, 0.8, 29.53], [4.33, 2.85, 29.09], [1.53, 6.31, 29.08], [0.61, 4.27, 28.66], [3.42, 4.89, 28.65], [2.37, 2.43, 27.54], [5.18, 6.73, 27.53], [2.37, 6.73, 26.92], [5.18, 2.43, 26.93], [0.62, 4.87, 25.8], [3.42, 4.28, 25.8], [4.35, 6.31, 25.36], [1.55, 2.84, 25.36], [0.61, 0.81, 24.93], [3.42, 1.41, 24.92], [2.41, 5.86, 23.87], [5.2, 3.28, 23.78], [2.31, 3.22, 23.13], [5.12, 5.95, 23.16], [0.38, 1.38, 21.78], [3.27, 0.83, 21.94], [4.25, 2.94, 21.72], [1.48, 6.35, 21.9], [0.55, 4.41, 21.11], [3.38, 4.96, 21.05], [2.12, 2.42, 19.92], [4.46, 0.17, 19.53], [1.69, 6.5, 19.53], [4.8, 2.89, 19.35]], "relaxed_positions_A": [[4.64, 3.05, 7.16], [3.78, 6.52, 7.16], [2.8, 1.65, 7.97], [5.61, 5.12, 7.98], [2.85, 4.51, 8.21], [5.57, 1.03, 8.21], [1.01, 3.09, 8.94], [1.79, 6.56, 8.94], [4.58, 4.79, 10.09], [3.84, 1.32, 10.09], [2.81, 3.37, 10.96], [5.61, 6.84, 10.96], [2.78, 6.26, 11.22], [0.02, 2.78, 11.22], [0.99, 4.84, 12.1], [1.81, 1.37, 12.1], [4.62, 6.6, 13.18], [3.8, 3.12, 13.17], [2.84, 5.19, 14.01], [5.56, 1.7, 14.06], [2.75, 1.13, 14.28], [0.02, 4.61, 14.23], [1.04, 6.61, 15.19], [1.82, 3.2, 15.14], [4.54, 1.31, 16.32], [3.65, 4.9, 16.43], [2.7, 0.07, 17.0], [5.53, 3.4, 16.77], [2.69, 2.9, 17.3], [5.58, 6.21, 17.25], [0.85, 1.37, 18.24], [1.16, 4.33, 18.69], [0.58, 4.94, 33.17], [3.38, 4.2, 33.16], [4.31, 6.28, 32.78], [1.5, 2.87, 32.77], [0.5, 0.83, 32.56], [3.3, 1.38, 32.54], [2.36, 5.95, 31.28], [5.17, 3.19, 31.28], [2.39, 3.24, 30.65], [5.19, 5.91, 30.66], [0.61, 1.4, 29.55], [3.42, 0.8, 29.54], [4.32, 2.84, 29.1], [1.52, 6.3, 29.1], [0.6, 4.26, 28.68], [3.41, 4.89, 28.67], [2.36, 2.42, 27.55], [5.17, 6.72, 27.54], [2.36, 6.72, 26.94], [5.17, 2.42, 26.94], [0.61, 4.87, 25.81], [3.41, 4.27, 25.81], [4.34, 6.31, 25.37], [1.54, 2.84, 25.38], [0.61, 0.81, 24.94], [3.42, 1.4, 24.94], [2.41, 5.88, 23.91], [5.16, 3.26, 23.79], [2.3, 3.24, 23.15], [5.18, 5.92, 23.18], [0.43, 1.4, 21.83], [3.32, 0.84, 22.05], [4.27, 2.92, 21.67], [1.52, 6.35, 21.89], [0.55, 4.42, 21.07], [3.36, 4.97, 21.17], [2.14, 2.41, 19.97], [4.49, 0.11, 19.63], [1.72, 6.48, 19.53], [4.85, 2.8, 19.34]], "largest_force_eV_per_A": 0.035}, "run_times": ["structure search with the learned potential PET-MAD and D3 (72 atoms): 221 s on 16 vCPUs (AMD EPYC).", "r²SCAN+rVV10 relaxation of a slab in our DFT code, 5 runs (32 to 72 atoms): 42 to 156 s each on 16 vCPUs (AMD EPYC, Intel Xeon).", "r²SCAN+rVV10 single point of a slab in our DFT code, 5 runs (32 to 72 atoms): 26 to 293 s each on 16 vCPUs (AMD EPYC, Intel Xeon)."]}